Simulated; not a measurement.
{"formula": "Rb3Np2ZrS6", "space_group": "C2/m", "property": "altermagnetism and spin splitting", "method": {"name": "r²SCAN+rVV10", "program": "dft", "known_error": "Its classing of a given order agreed with a second analysis for all 137 antiferromagnets in our tests, so it is as sure as the calculated order and structure."}, "notes": ["These values belong to the calculated collinear order, which may well not be the real one, and another order would have others.", "The values leave out spin–orbit coupling.", "The remaining notes are on the crystal's structure and ground state.", "A partly filled 5f shell has several states in r²SCAN, and a calculation can end in one that is up to 0.1 eV per atom above the lowest, with another gap and another ranking of the magnetic orders. In our tests, r²SCAN's volumes for metals with moments on uranium, plutonium or americium ran from 6% too small to 15% too large.", "The moments on neptunium are the spins alone, without the orbital moment, which opposes the spin and is usually as large or larger. The real moments on neptunium, and their order, may be quite different, and in many such metals they vanish.", "DFT can miss strong correlation in the 5f bands of neptunium, so the real states at the Fermi level may be quite different.", "r²SCAN+rVV10 can give a metal moments that are too large, or that the real one lacks, and can choose the wrong order."], "caution": "The crystal's structure or ground state is in some doubt; see the notes after the results.", "structure": {"cell": {"a": 7.003, "b": 12.046, "c": 7.971, "beta": 106.67}, "sites": [["Rb", "2a", 0, 0, 0], ["Rb", "4g", 0, 0.3305, 0], ["Np", "4h", 0, 0.1694, 0.5], ["Zr", "2d", 0, 0.5, 0.5], ["S", "4i", 0.2522, 0, 0.6943], ["S", "8j", 0.2251, 0.3421, 0.696]], "relaxed_in": "r²SCAN+rVV10", "starting_structure": "a calculated one from the Alexandria database"}, "values": {"is_altermagnet": false, "largest_spin_moment_within_a_sphere_μB": 3.67}, "ground_state": {"method": "r²SCAN+rVV10", "program": "dft", "energy_above_hull_meV_per_atom": 31, "magnetic_order": "antiferromagnetic", "kind_of_order_is_decided_in_this_method": false}, "notes_on_the_results": {"notes": ["In the calculated order, spins are parallel out to 7.00 Å, and opposed in 4/5 of the Np–Np pairs at 7.97 Å and in all of the Zr–Zr pairs at 7.97 Å. The real crystal's pattern can be another.", "It isn't an altermagnet, since a translation takes one spin's atoms to the other's, which makes the two spins' bands the same at every k-point. None of the orders that were searched is one.", "The remaining notes are on the crystal's structure and ground state.", "The magnetic order is undecided, since the lowest states are too close to rank with confidence."]}}